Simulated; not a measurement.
{"formula": "CdIn4Br6", "space_group": "P4/mnc", "property": "lattice thermal conductivity", "of": {"temperature_K": 600}, "method": {"name": "the phonons' Boltzmann equation with three-phonon, four-phonon and isotope scattering, and wave-like tunnelling between branches, on forces from r²SCAN+rVV10", "program": "The DFT code, phono3py 4.13 and FourPhonon 1.3, with our own scripts for the force constants", "known_error": "In our tests near 300 K, some in PBEsol, crystals that were too anharmonic for this method or had imaginary modes came out at 0.3 to 4 times the measured value."}, "notes": ["The crystal is taken as perfectly ordered, and any mixing of its elements on one kind of site, as in a solid solution, would usually lower the conductivity, and greatly if their masses differ widely.", "An element's sites are numbered in the order in which the structure lists them.", "Wavevectors q are in the reciprocal axes of the conventional cell.", "The remaining notes are on the crystal's structure and ground state.", "The gap of a halide in r²SCAN+rVV10 is typically 25 to 35% too narrow, by our tests."], "caution": "Some of these results are doubtful; see the notes after them.", "structure": {"cell": {"a": 8.443, "c": 9.342}, "sites": [["Cd", "2a", 0, 0, 0], ["In", "8g", 0.1428, 0.6428, 0.25], ["Br", "4e", 0, 0, 0.2896], ["Br", "8h", 0.1545, 0.297, 0]], "relaxed_in": "r²SCAN+rVV10", "starting_structure": "a guess, made by putting other elements into another crystal's structure, and relaxing or resizing it with learned potentials"}, "values": {"conductivity_W_per_m_K": null}, "ground_state": {"method": "r²SCAN+rVV10", "program": "dft", "energy_above_hull_meV_per_atom": 4, "magnetic_order": "none"}, "notes_on_the_results": {"notes": ["The conductivity isn't settled, since in displacements as large as thermal motion's at 600 K the cubic forces are 39.5% of the harmonic ones, and we trust force constants of the lattice at rest only up to 30%. The fitted force constants give no imaginary phonon.", "Its phonons' widths are on average 45.3% of their frequencies, counting none as over 100%, where we trust this perturbation theory only up to 8%. Without four-phonon scattering, whose calculated rates are unsure once they are so high, the mean width would be 24.5%. The solution itself came to 0.21 W/(m K), as a mean over directions. That and the figures below may be far off, and count as no values. In our tests, crystals that were too anharmonic mostly came out at 0.4 to 0.9 times their measured conductivities, but CuI at 4 times. The force constants were fitted to the forces in 62 randomly displaced supercells, with Born charges found by perturbation theory with r²SCAN.", "By direction, the solution came to 0.21 W/(m K) in the plane of a and b, and 0.22 along c.", "The heat capacity is 1.36 MJ/(m³ K). In displacements as large as classical thermal motion's, the cubic forces are 40% of the harmonic ones. The strongest bonds set that figure, which says little of a loosely held atom. Over all the modes, most of which carry little heat, the phonons' widths are on average 45.3% of their frequencies, and would be 24.5% without four-phonon scattering. Four-phonon collisions make 40% of the scattering of those that carry the heat.", "Half of the heat is carried by phonons below 16 cm⁻¹, and nine tenths below 72, in a spectrum that reaches 177 and whose widest gap runs from 145 to 169. Half is carried by free paths of over 2.2 nm, in modes that hold 0.44% of the heat capacity. Half is carried by phonons that are faster than 1.2 km/s, and half by those that live longer than 1.9 ps. These medians follow whichever modes still carry the heat, so more scattering can raise them.", "By frequency, in steps of 20 cm⁻¹ from zero, the shares of the heat are 61, 21, 5, 4, 3 and 3%, with 2% above 120. By branch, counted from the lowest at each wavevector, the first 6 carry 33, 26, 12, 1, 2 and 2%, and the other 60 together 23%.", "These are the 8 modes with the largest shares of the heat on this mesh of 343 wavevectors, each with its number of equivalent wavevectors, its frequency, speed and lifetime, and their joint share: branch 1 at q = (1/7, 0, 0), ×4, 8 cm⁻¹, 1.4 km/s, 10 ps, 6.2%; branch 2 at q = (1/7, 0, 0), ×4, 9 cm⁻¹, 1.6 km/s, 6.6 ps, 4.9%; branch 1 at q = (1/7, 0, 1/7), ×8, 9 cm⁻¹, 1.1 km/s, 6.7 ps, 4.3%; branch 2 at q = (1/7, 0, 1/7), ×8, 12 cm⁻¹, 1.4 km/s, 4.1 ps, 4.3%; branch 3 at q = (1/7, 0, 0), ×4, 13 cm⁻¹, 2.3 km/s, 2.6 ps, 4.1%; branch 3 at q = (0, 0, 1/7), ×2, 12 cm⁻¹, 2.4 km/s, 4.8 ps, 3.6%; branch 2 at q = (0, 0, 1/7), ×2, 8 cm⁻¹, 1.4 km/s, 11 ps, 3.1%; branch 1 at q = (0, 0, 1/7), ×2, 8 cm⁻¹, 1.4 km/s, 11 ps, 3.1%. The modes nearest Γ also stand for the longer waves that the mesh misses, so their shares, and those of the lowest frequencies, depend on the mesh. The four-phonon rates are sampled at random, so the lifetime and share of a mode that is scattered mostly that way can be far off.", "It would be 18% higher without four-phonon scattering, the same with one isotope of each element, and the same by relaxation times. Tunnelling between modes gives 79% of it, or 0.17 W/(m K), which is left out of the shares of the heat above. Our own correction for the longest sound waves, which phono3py's mesh samples poorly, gives 4% of the conductivity. In grains of 100 nm, whose walls scatter every phonon, it is 0.21 W/(m K), or 100% as much. That includes 0.17 W/(m K) of tunnelling, which was calculated again with the walls' scattering added to the modes' widths. Of the heat in those grains, tunnelling aside, half is carried below 17 cm⁻¹ and nine tenths below 74, and the lowest three branches carry 69%. With tunnelling, the conductivity within such a grain is 0.21 W/(m K) along a, 0.21 along b and 0.21 along c. Tunnelling isn't calculated again for the mean values without four-phonon scattering and with one isotope of each element, but is held at 0.17 W/(m K).", "By the fitted force constants, the lowest optical mode at Γ is 20 cm⁻¹, with 94% of its kinetic energy on In; and the lowest mode of the waves that double the cell, at M, is 21 cm⁻¹, moving the atoms mostly perpendicular to c, with 59% of its kinetic energy on In, 27% on Br (16% on Br2 and 10% on Br1) and 14% on Cd. Under 40 cm⁻¹ the fit can be off by tens of cm⁻¹, and can hide a weak instability. A mode can be low because its atoms are heavy, so these shares needn't show which atom is held most loosely.", "At 600 K its phonons are strongly damped. Heat then also shifts their frequencies, which is left out, and can change the value by a third or more.", "A separate calculation of its harmonic spectrum, by frozen waves, found no imaginary mode at its own wavevectors."]}, "run_times": {"this_property": ["Drawing of randomly displaced supercells: 2 s on 4 vCPUs (AMD EPYC).", "r²SCAN+rVV10 single point, 66 runs: from 8 s (88 atoms, 2 k-points) to 49 s (110 atoms, 4 k-points) on 16 vCPUs, summing to 19 min.", "r²SCAN DFPT permittivity and Born charges with their ground state (22 atoms, 36 k-points, further k-points of its own for the field's response): 19 s on 16 vCPUs (AMD EPYC).", "phono3py and FourPhonon, phonon Boltzmann transport with three-phonon scattering and randomly sampled four-phonon processes, after a fit of force constants to given forces (22 atoms, 343 three-phonon q-points): 3.2 min on 16 vCPUs (Intel Xeon).", "Together these used 5.9 vCPU-hours."]}}